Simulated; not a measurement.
{"material": "amorphous Ge₂₇Sb₂₅S₂₄Se₂₄", "nominal_atomic_percent": {"Ge": 27.0, "S": 24.0, "Sb": 25.0, "Se": 24.0}, "how_its_cells_were_made": "A learned potential (a NEP) cooled 6 melts of about 100 atoms (starting temperature 1200 K) at 0.7 K/ps, under 0.3 GPa, and another, PET-MAD, annealed them. VASP, in r²SCAN+rVV10 without spin, then relaxed each glass's atoms and volume at 0 K. The melts were cooled under a load, which was chosen to bring six trial glasses near their measured densities. So fast a quench leaves more disorder than a real glass has, and the composition may really crystallise or unmix.", "cells": 6, "density": {"method": "The volume that VASP's r²SCAN+rVV10 gave after the learned potential's quench.", "known_error": "It was about 4% under the measured density in 32 chalcogenide glasses and films.", "g_per_cm3": 4.55}, "thermal_conductivity": {"method": "Calculated by the harmonic theory of Allen and Feldman, in r²SCAN+rVV10 without spin, by our plane-wave PAW DFT code. That relaxed each cell's atoms again at its volume, to 0.003 eV/Å, and found its force constants by perturbation theory, at 300 eV and Γ. They were interpolated to 4×4×4 wavevectors, with the long-ranged forces of the Born charges. Those forces are left out in cell 6, where the filled and empty levels at that k-point, which may be a defect's, lie within 0.5 eV, and the levels there are smeared by 0.05 eV. A mode's diffusivity sums its couplings to the others by the heat flux, and we gave that sum's delta function a Gaussian's standard deviation of 0.41 to 0.48 meV, which is four spacings of the lower half of the modes. The modes have Bose–Einstein statistics, and the structure is frozen at every temperature. Anharmonicity, the long free paths of sound waves, any electrons' heat and a film's interfaces are left out.", "known_error": "It usually reads low, and it failed its check on changes. For about 35 chalcogenide glasses and films at room temperature, it gave a median of about 0.75 of the measured value, and 0.6 to 1.15 for eight in ten. Most bulk selenides read about 0.7, as did Ge₂Sb₂Te₅, the best-measured film, while one laboratory's films and two Te-rich glasses mostly read high. It followed the changes among bulk Ge–Ga–Se glasses, but among like tellurides it did worse than assuming none. Other temperatures are unchecked, and many such glasses soften or crystallise below 600 K.", "numerical_tests": "In tests on about ten chalcogenide cells, another k-point moved the value at 300 K by up to 4%, and the recommended 500 eV by about 1% at most. Leaving out the Born charges' forces lowered it by 2 to 6%. VASP's force constants, with our own sum, gave 7% more in one cell. Twice the atoms moved GeSe₂'s by −1 ± 3%.", "at_300_k_w_per_m_k": 0.168, "its_standard_error_over_the_cells": 0.004, "by_cell_at_300_k_w_per_m_k": {"1": 0.169, "2": 0.162, "3": 0.165, "4": 0.181, "5": 0.156, "6": 0.176}, "thermal_diffusivity_at_300_k_mm2_per_s": 0.121, "by_temperature_w_per_m_k": {"100 K": 0.15, "150 K": 0.16, "200 K": 0.164, "250 K": 0.167, "300 K": 0.168, "400 K": 0.17, "500 K": 0.17, "600 K": 0.171}}, "minimum_thermal_conductivity": {"method": "Cahill and Pohl's formula, for comparison, with the speeds of sound from Voigt's averages of VASP's r²SCAN+rVV10 elastic constants. For those a learned potential proposed how the ions follow a strain.", "known_error": "It reads high. For about 35 chalcogenides, the value at 300 K was a median 1.3 times the measured one, and 1.1 to 2.1 for eight in ten. Such cells' Young's moduli average about 14% under the measured ones, so the speeds are probably a little low.", "longitudinal_and_transverse_speeds_km_per_s": [2.69, 1.52], "at_300_k_w_per_m_k": 0.34, "at_high_temperature_w_per_m_k": 0.34}, "thermodynamics": {"method": "Our harmonic sums over the same r²SCAN+rVV10 modes of our DFT code, at constant volume.", "known_error": "They weren't checked against measurements. They leave out anharmonicity, expansion, the glass transition and the configurational entropy.", "heat_capacity_j_per_g_k": {"100 K": 0.217, "150 K": 0.262, "200 K": 0.285, "250 K": 0.298, "300 K": 0.305, "400 K": 0.314, "500 K": 0.318, "600 K": 0.32}, "vibrational_entropy_at_300_k_j_per_k_and_mole_of_atoms": 38.9, "zero_point_energy_mev_per_atom": 29.1}, "vibrations": {"method": "Our sums over the same harmonic r²SCAN+rVV10 modes and Allen–Feldman diffusivities of our DFT code, with the cells pooled. A participation ratio is 1 where all atoms share a mode's energy equally.", "known_error": "They weren't checked against measurements. In four cells of various glasses, VASP's wavenumbers agreed within about 5 cm⁻¹ (root mean square). So small a cell describes the lowest band poorly, and overstates a localised mode's participation ratio.", "columns": ["per cent of the modes", "their mean diffusivity in mm²/s", "per cent of the conductivity at 300 K", "their mean participation ratio at Γ", "per cent of the infrared intensity at Γ, by the Born charges of cells 1, 2, 3, 4 and 5"], "by_wavenumber_per_cm": {"0 to 50": [13.0, 0.345, 39.4, 0.4, 2.5], "50 to 100": [24.6, 0.176, 37.8, 0.42, 7.0], "100 to 150": [17.2, 0.084, 12.3, 0.29, 11.8], "150 to 200": [14.7, 0.045, 5.6, 0.17, 15.0], "200 to 250": [9.9, 0.021, 1.7, 0.09, 13.7], "250 to 300": [8.7, 0.026, 1.7, 0.09, 18.1], "300 to 350": [6.6, 0.022, 1.1, 0.06, 18.3], "350 to 400": [4.7, 0.015, 0.5, 0.05, 12.4], "400 to 450": [0.6, 0.003, 0.0, 0.03, 1.0], "450 to 500": [0.1, 0.001, 0.0, 0.02, 0.2]}}, "dielectric_response": {"method": "Perturbation theory in r²SCAN+rVV10 by our DFT code, on one shifted k-point, with the ions' part from the harmonic modes at Γ. One soft mode can dominate that part in a cell, so these are medians over cells 1, 2, 3, 4 and 5.", "known_error": "These weren't checked against measurements, and defect levels in a quenched cell's gap can inflate them. In 99 chalcogenide cells the electronic constant was a median 6% above that of a method in VASP, and the static one 9%. In cells 1, 2, 3, 4 and 5, the program warned that the k-points may be too few for this response.", "electronic_dielectric_constant": 11.1, "static_dielectric_constant": 21.0, "mean_born_charges_e": {"Ge": 2.21, "S": -2.11, "Sb": 1.41, "Se": -1.82}}, "run_times": ["r²SCAN+rVV10 relaxation, perturbation theory with a field and Allen–Feldman sums in our DFT code, 5 runs (96 to 104 atoms): 693 to 1,035 s each on 16 vCPUs (AMD EPYC).", "r²SCAN+rVV10 relaxation, perturbation theory and Allen–Feldman sums in our DFT code (104 atoms): 847 s on 16 vCPUs (AMD EPYC)."]}